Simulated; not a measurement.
{"formula": "Nb3B4", "space_group": "Immm", "property": "surface energy and work function", "of": {"face": "(0 1 1)", "terminations": ["half a plane of Nb, with B at 0.59 Å beneath it as cut", "half a plane of Nb, with Nb at 0.59 Å and Nb at 1.19 Å beneath it as cut"]}, "method": {"name": "r²SCAN on a slab", "program": "dft", "known_error": "In our r²SCAN tests, work functions were 0.2 eV too low on average and up to 0.7 (37 faces of 16 crystals), and five elements' mean surface energies within 21% of measurement; compounds' are untested."}, "notes": ["The surface stress is rough: in our test on one face of a metal, it went from 0.8 to 1.9 N/m with the mesh and the thickness.", "The cut leaves half of one plane on each side, and a face that ends in a whole plane can have very different values.", "The cut breaks 54.9 Nb–B (2.37 to 2.57 Å) and 26.4 Nb–Nb (2.93 to 3.30 Å) bonds per nm², for the two new faces together.", "The slab's two sides differ, so its energy and stress are their means, and any pair of numbers is in the order of the terminations.", "The slab is bare and stoichiometric. A learned potential (PET-OMat) chose its cut and starting positions, from which r²SCAN relaxed it, with its middle held. A reconstruction may have been missed, and no other thickness was tried."], "values": {"mean_surface_energy_J_per_m2": 3.75, "work_function_eV": [4.29, 3.95], "mean_tensile_surface_stress_averaged_over_directions_N_per_m": 2.8, "outer_atoms_move_out_from_slab_middle_A": [{"Nb": -0.14}, {"Nb": -0.1}]}, "measured": ["Measured on Nb3B4 (Immm): work function 3.88 eV (extrapolated to 0 K from linear high-temperature dependence).", "Measured on Nb3B4 (Immm): work function 3.89 eV (298 K)."], "structure": {"cell": {"a": 3.145, "b": 3.304, "c": 14.088}, "sites": [["Nb", "2a", 0, 0, 0], ["Nb", "4j", 0.5, 0, 0.185], ["B", "4i", 0, 0, 0.4359], ["B", "4j", 0.5, 0, 0.3675]], "relaxed_in": "r²SCAN", "starting_structure": "a calculated one from the Materials Project", "slab": {"atoms": 56, "thickness_A": 12.9, "surface_cell": {"a": 3.14, "b": 14.47, "gamma": 90.0}}}, "ground_state": {"method": "r²SCAN", "program": "dft", "energy_above_hull_meV_per_atom": 0, "magnetic_order": "none"}, "notes_on_the_results": {"notes": ["Another cut of this face gives 3.7 J/m², as the mean of its two sides.", "Another cut of this face gives 3.86 J/m²."]}, "run_times": {"this_property": ["The learned potential PET-OMat, first guess at the structure, which DFT may not use (7 atoms): 9 s on 4 vCPUs (Intel Xeon).", "The learned potential PET-OMat, screening and relaxations of candidate slabs, 3 runs (at most 112 atoms): from 42 s (1 face) to 2.0 min (14 faces) on 16 vCPUs (AMD EPYC), summing to 3.7 min.", "r²SCAN relaxation in a fixed cell, 5 runs (cell with vacuum): from 41 s (14 atoms, 132 k-points, 5 steps) to 7.7 min (56 atoms, 36 k-points, 7 steps) on 16 vCPUs (AMD EPYC), summing to 20 min.", "r²SCAN single point, 9 runs: from 12 s (14 atoms, 306 k-points, cell with vacuum) to 3.9 min (56 atoms, 72 k-points, cell with vacuum) on 16 vCPUs, summing to 9.0 min.", "Together these used 8.8 vCPU-hours.", "These runs were for 5 cuts of its faces together."]}}